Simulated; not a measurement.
{"formula": "Ni2FeRhO6", "space_group": "R3", "property": "magnetic ground state among collinear orders", "method": {"name": "r²SCAN+U (U = 2.4 eV on Ni and 2.5 eV on Fe)", "program": "dft", "known_error": "On oxides and halides with a U in our tests, it told rightly whether a magnet has a net moment or is an antiferromagnet in 158 of 184, missed measured ordered moments by 0.3 μB on average, and gave an order to 10 of 11 that really have none. Its competing phases and elements may have used any of our builds. Put on one zero, their energies agreed within 0.13 meV per atom in nine of ten, but about one magnetic run in fifty ended in another state."}, "notes": ["The moments are spins alone, and a site's is that within a sphere whose radius is about 0.4 of its atom's shortest bond. That holds only a third to three quarters of a 4d or 5d ion's spin.", "A label such as Ni1 counts that element's sites, in the structure's order.", "The polarisation is averaged over about 0.1 eV."], "caution": "Some of these results are doubtful; see the notes after them.", "values": {"magnetic_order": "ferrimagnetic", "kind_of_order_is_decided_in_this_method": true, "net_moment_μB_per_formula_unit": 7.0, "magnetisation_T": 0.82, "site_moments_μB": {"Ni1": 1.54, "Ni2": 1.51, "Fe": 3.86, "Rh": -0.52, "O1": 0.1}, "spin_polarisation_at_fermi_level_percent": 100, "whole_band_gap_of_the_insulating_spin_eV": 1.96, "list_of_orders": [{"order": "parallel spins on Ni1, Ni2 and Fe with Rh opposed", "energy_meV_per_magnetic_atom": 0}, {"order": "Fe opposed to Ni (spins opposed in all of the Fe–Ni1 pairs at 2.76 Å, all of the Fe–Ni2 pairs at 2.96 Å, all of the Fe–Ni1 pairs at 3.40 Å and none of the Ni1–Ni2 pairs at 3.73 Å) (0.6 μB on Rh)", "energy_meV_per_magnetic_atom": 14.3}, {"order": "spins opposed in none of the Fe–Ni1 pairs at 2.76 Å, none of the Fe–Ni2 pairs at 2.96 Å, all of the Fe–Ni1 pairs at 3.40 Å and all of the Ni1–Ni2 pairs at 3.73 Å", "energy_meV_per_magnetic_atom": 24}]}, "structure": {"cell": {"a": 5.031, "c": 13.607}, "sites": [["Ni", "3a", 0, 0, 0], ["Ni", "3a", 0, 0, 0.4944], ["Fe", "3a", 0, 0, 0.203], ["Rh", "3a", 0, 0, 0.6938], ["O", "9b", 0.0314, 0.6698, 0.2649], ["O", "9b", 0.0316, 0.3543, 0.7637]], "relaxed_in": "r²SCAN+U (U = 2.4 eV on Ni and 2.5 eV on Fe)", "starting_structure": "a calculated one from the Alexandria database"}, "ground_state": {"method": "r²SCAN+U", "program": "dft", "energy_above_hull_meV_per_atom": 68}, "notes_on_the_results": {"notes": ["By their coarse meshes of k-points, the list's energies can be several meV off.", "Spins are opposed in all of the Ni2–Rh pairs at 2.71 Å and in none of the Fe–Ni1 pairs at 2.76 Å.", "This is the lowest state found from 31 collinear starts. The list's distances and energies, per Ni or Fe or Rh atom, are from rougher runs with fewer k-points, on the structure relaxed from parallel spins. With the two compared states relaxed and with the full k-points, the best other state whose large spins aren't parallel lies 12.1 meV per Ni or Fe or Rh atom higher. The list leaves out further states, from +34 up.", "The Fe ions lie on a symmetry axis and, by a rough count from the net moment, may have their d level partly filled, and no run started from a Jahn–Teller distortion that alternates from ion to ion. So r²SCAN+U could have missed a gap that needs such a distortion, or an order of the orbitals or charges.", "The electrons with a U may settle in several states, and this is the lowest that a search found in this cell.", "It is a half-metal, with its gap in the minority spin.", "The crystal comes out as a metal with its U, which suits insulators: a U favours moments, and an order of charges or orbitals that would open a gap can be missed.", "The ground state leaves out spin–orbit coupling, which is strong on Rh, and can change or remove the moments, and with them the order and any gap."]}}